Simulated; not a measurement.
{"formula": "Li2B6O9F2", "space_group": "Cc", "property": "point defect", "of": {"defect": "O vacancy", "site": ["O", "4a", 0.2514, 0.3057, 0.5701]}, "method": {"name": "r²SCAN supercell at one k-point, searched from several starting structures in PBEsol, corrected for its size, and set against HSE06's band edges", "program": "VASP 6.6.1, with our DFT code for the band edges and the permittivity, and pydefect 0.10.1 for the correction", "known_error": "Seven anion vacancies' levels were 0.6 eV from measured ones on average; formation energies were 0.5 eV off for Schottky and Frenkel pairs, nearly all in halides, and a like calculation of neutral oxygen vacancies was 0.8 eV off."}, "notes": ["The remaining notes are on the crystal's structure and ground state.", "The gap in r²SCAN is typically 20 to 30% too narrow, by our tests."], "caution": "Some of these results are doubtful; see the notes after them.", "values": {"host_band_gap_eV": 8.12, "stable_charges": [2, 0], "further_charges_may_be_stable": true, "transition_levels": [{"charges": "+2/0", "above_valence_band_eV": 3.64, "below_conduction_band_eV": 4.47}], "formation_energy_with_fermi_level_at_valence_band_top_eV": {"+2": -5.58, "+1": -1.21, "0": 1.71}, "formation_energy_with_fermi_level_in_mid_gap_eV": 1.71, "growth_for_these_energies": {"favours_the_defect": "most", "chemical_potentials_from_elements_at_0_K_eV": {"O": -4.13}, "in_equilibrium_with": ["solid LiF from the Materials Project", "solid B₆O from the Materials Project"]}, "opposite_growth": {"chemical_potentials_from_elements_at_0_K_eV": {"O": -1.1}, "in_equilibrium_with": ["O₂ gas at 1000 K and 1 bar"], "adds_to_formation_energy_eV": 3.03}}, "structure": {"cell": {"a": 4.817, "b": 16.19, "c": 10.027, "beta": 91.91}, "sites": [["Li", "4a", 0, 0.036, 0], ["Li", "4a", 0.0807, 0.2545, 0.17], ["B", "4a", -0.007, 0.0951, 0.707], ["B", "4a", 0.039, 0.3683, 0.6027], ["B", "4a", 0.2295, 0.2573, 0.4608], ["B", "4a", 0.245, 0.4663, 0.765], ["B", "4a", 0.3429, 0.1634, 0.8754], ["B", "4a", 0.4835, 0.148, 0.3419], ["O", "4a", 0.0235, 0.269, 0.3651], ["O", "4a", 0.1549, 0.4178, 0.868], ["O", "4a", 0.1813, 0.153, 0.7664], ["O", "4a", 0.192, 0.4442, 0.6355], ["O", "4a", 0.2514, 0.3057, 0.5701], ["O", "4a", 0.342, 0.1174, 0.9892], ["O", "4a", 0.3822, 0.1636, 0.2157], ["O", "4a", 0.3951, 0.4656, 0.3027], ["O", "4a", 0.4248, 0.1974, 0.4483], ["F", "4a", 0.1241, 0.054, 0.6004], ["F", "4a", 0.2654, 0.3597, 0.1516]], "relaxed_in": "r²SCAN", "starting_structure": "a calculated one from the Materials Project"}, "ground_state": {"method": "r²SCAN", "program": "our DFT code", "energy_above_hull_meV_per_atom": 0, "magnetic_order": "none"}, "notes_on_the_results": {"notes": ["Charges from +2 to −2 were calculated, in a supercell of 114 atoms whose images lie 10.9 Å apart. There, at one mean-value k-point, away from Γ, VASP relaxed 16 defect structures with PBEsol, and then, with r²SCAN, the best at each charge that the defect held. A relaxation stops, often at its first step in the second functional, once it is predicted to gain under 4 meV more in the first or 8 meV in the second, and that gain is counted. One that runs out of steps may have up to 50 meV left. The size correction (after Kumagai and Oba) uses a static permittivity of 4.5 to 4.9 by axis. Of three sites it is on the one that is lowest at a charge of +2, by 1.70 and 1.98 eV in PBEsol. Its other charges were started only there, and on another site its levels may differ. Of the nine sites that O has, only three were calculated.", "Aligned by the mean electrostatic potential, HSE06's valence-band top lies 0.85 eV below r²SCAN's, and its conduction-band bottom 0.34 eV above r²SCAN's, whose gap is 6.93 eV with the supercell's settings. Unless it is said below, a deep level stays put while those edges move, so its depth changes by that edge's shift.", "The level (+2/0) takes more than one electron at once (negative U), and there the charge +1 lies 0.73 eV higher.", "At a charge of +2, one B atom nearby moves 1.9 Å away from the site, and then has 3 O at 1.36 to 1.60 Å and 1 F at 1.59 Å. At a charge of 0, its 2 nearest B (at first 1.35 to 1.48 Å away) move about 0.25 Å inwards. At a charge of −2, its 2 nearest B (at first 1.35 to 1.48 Å away) move by up to 0.6 Å inwards.", "The following capture's numbers are only for information, and aren't settled, since the energy of one of its two charges isn't. At a charge of −2 the defect can capture a hole from the valence-band top, which frees 6.38 eV. The atoms then move, by 2.9 amu^½ Å in mass-weighted distance, and give 1.83 eV to phonons, so the emission peaks at 4.55 eV. Of that relaxation, 0.38 eV is the correction for the cell's size, mostly for the ions' polarisation beyond it. The motion and its forces are only those within the cell. By the forces that set off that motion, the phonons' mean energy is 108 meV, and so the Huang–Rhys factor is 17. That makes the band 1.05 eV wide at half its height in the cold, and 1.06 eV at 300 K. The two states' parabolas cross 2.8 eV up, which is the classical barrier to capture without light. Any error in HSE06's gap passes into these energies. This capture is at the level (−1/−2), 6.38 eV above the valence-band top and 1.73 eV below the conduction-band bottom. That isn't among the levels above, since the state at a charge of −1 misses being stable by 0.42 eV where it comes nearest. In that state, with one unpaired electron and 55% of the atoms' spin on two B, its 2 nearest B (at first 1.35 to 1.48 Å away) move by 0.1 to 0.5 Å inwards.", "At a charge of −2, but for the move of the conduction-band bottom to HSE06's, electrons are bound hardly more deeply than in the perfect crystal, if at all, and may lie on the host. So that charge isn't counted. Whether a charge more negative than 0 is stable isn't known, since that turns on an energy that this method can't give.", "These numbers aren't settled, and are only for information. With the Fermi level at the valence-band top, the formation energy came out at 8.93 eV at a charge of −1 and 15.32 eV at −2. Counted from the valence-band top, the runs put the level (0/−2) at 6.81 eV.", "F₂ and O₂ are taken as no richer than at 1000 K and 1 bar, and all else is at 0 K. With the Fermi level less than 2.79 eV above the valence-band top its energy is below zero, so it would form until it had pushed the Fermi level back.", "Only the nearest neighbours are listed, so longer bonds may be left out. HSE06 often makes so wide a gap too narrow, by a few tenths of an eV or, in the widest, by over 2 eV, so levels may lie further from one edge or both than is given, and one just inside the true gap may be missed. The edges' error also passes into the formation energies of charged states, and of those with a shallow or localised carrier."]}, "run_times": {"this_property": ["Our DFT code, r²SCAN single point (38 atoms, 30 k-points): 26 s on 4 vCPUs (Intel Xeon).", "Our DFT code, HSE06 single point with band energies (38 atoms, 20 k-points, bands at 1 k-point): 94 s on 16 vCPUs (AMD EPYC).", "Our DFT code, r²SCAN single point with band energies (38 atoms, 48 k-points, bands at 4 k-points): 9 s on 16 vCPUs (AMD EPYC).", "Our DFT code, r²SCAN DFPT Γ-point phonons, permittivity and Born charges with their ground state (38 atoms, 30 k-points, further k-points of its own for the field's response): 99 s on 16 vCPUs (AMD EPYC).", "pydefect, finite-size charge corrections, 18 runs: 2 to 4 s each on 4 vCPUs, summing to 38 s.", "Its runs, timed or not, include those on the perfect crystal, and any on an element, but not those behind its hull of competing phases."]}}